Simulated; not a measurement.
{"formula": "Tc(CO)3(OH)·H2O", "space_group": "I-4", "property": "orbital make-up of the electronic states", "method": {"name": "r²SCAN+rVV10, with Löwdin's projections of the states", "program": "our DFT code", "known_error": "In our tests on 61 crystals, our DFT code and VASP agreed within 0.05 eV on a centre and 1 point on a share nine times in ten, but another choice of orbitals often changes a share by 10 to 60% of itself, and typically moves a centre by 0.1 eV, or by 0.3 for an early metal's d and 0.7 for a metal's p."}, "notes": ["Our DFT code projects the states on free atoms' orbitals, made orthogonal by Löwdin's method, and our own script averages over energy, so counts and shares are approximate.", "A shell's centre is the mean energy of the middle 80% of its filled states, over all its element's atoms, and its marks are the means around their 10% and 90% points. Its count includes its share of the bonds, so a formally empty shell has one too.", "What a shell has below the lowest energy that is counted, as in the 2s bands of N, O and F, is left out, so its count can be short.", "Energies are from the valence-band top, and states are counted down to −12 eV. A shell may have gaps between its marks, so its centre is a mean and needn't be a level. Weight in a distant band can pull a mark far out, and the centre too.", "The shares of the highest filled and the lowest empty state are means over any states that are degenerate with them. Those within 0.3 eV can differ, since a flatter band nearby can outweigh that state.", "The rest of the states lies in shells that aren't named, such as most elements' outer s, or in no orbital, as between the atoms. Most metals' empty p shells aren't projected on, so their neighbours' counts and shares take in part of that weight.", "The remaining notes are on the crystal's structure and ground state.", "In a crystal of molecules, the gap in r²SCAN+rVV10 was typically 35 to 45% narrower than by G₀W₀ in our tests."], "structure": {"cell": {"a": 11.473, "c": 8.718}, "sites": [["Tc", "8g", 0.035, 0.1473, 0.1356], ["H", "8g", 0.0149, 0.2986, 0.6374], ["H", "8g", 0.0361, 0.1835, 0.8306], ["H", "8g", 0.0717, 0.3848, 0.7508], ["C", "8g", 0.0255, 0.165, 0.3497], ["C", "8g", 0.0388, 0.7061, 0.1198], ["C", "8g", 0.1783, 0.2264, 0.1415], ["O", "8g", 0.0067, 0.3293, 0.7403], ["O", "8g", 0.0274, 0.1114, 0.8894], ["O", "8g", 0.0154, 0.1804, 0.48], ["O", "8g", 0.0815, 0.6156, 0.1066], ["O", "8g", 0.2271, 0.7675, 0.3526]], "relaxed_in": "r²SCAN+rVV10", "starting_structure": "a measured one from the Crystallography Open Database"}, "values": {"filled_shells": {"Tc 4d": {"electrons_per_atom": 5.8, "centre_eV": -1.94, "lower_mark_eV": -6.8, "upper_mark_eV": -0.1}, "H 1s": {"electrons_per_atom": 0.3, "centre_eV": -7.35, "lower_mark_eV": -8.8, "upper_mark_eV": -4.7}, "C 2p": {"electrons_per_atom": 2.1, "centre_eV": -5.35, "lower_mark_eV": -6.9, "upper_mark_eV": -2.3}, "O 2p": {"electrons_per_atom": 4.7, "centre_eV": -5.08, "lower_mark_eV": -8.2, "upper_mark_eV": -1.8}}, "shares_within_0.3_eV_of_the_valence_band_top_percent": {"Tc 4d": 62, "O 2p": 27, "C 2p": 10, "the rest": 2}, "shares_within_0.3_eV_of_the_conduction_band_bottom_percent": {"C 2p": 39, "Tc 4d": 25, "O 2p": 17, "H 1s": 3, "the rest": 16}, "shares_of_the_highest_filled_state_percent": {"Tc 4d": 60, "O 2p": 28, "C 2p": 10, "the rest": 2}, "shares_of_the_lowest_empty_state_percent": {"C 2p": 40, "Tc 4d": 25, "O 2p": 17, "H 1s": 3, "the rest": 16}}, "ground_state": {"method": "r²SCAN+rVV10", "program": "our DFT code", "energy_above_hull_meV_per_atom": 107, "magnetic_order": "none"}, "notes_on_the_results": {"notes": ["The remaining notes are on the crystal's structure and ground state.", "Its volume ends 9% smaller than in the measured structure from which it began. The calculation leaves out thermal and zero-point expansion."]}, "run_times": {"this_property": ["Our DFT code, r²SCAN+rVV10 single point with density of states (48 atoms, 4×4×4 k-mesh, 8×8×8 k-mesh for the density of states): 3.4 min on 16 vCPUs (Intel Xeon)."]}}